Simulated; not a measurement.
{"formula": "CaLa14Y", "space_group": "P4/mmm", "property": "magnetic ground state among collinear orders", "method": {"name": "r²SCAN", "program": "dft", "known_error": "On metals with no moment on V to Ni or in an f shell in our tests, it told rightly whether a magnet has a net moment or is an antiferromagnet in 4 of 7, gave moments to 7 of 18 that have no magnetic order, and made weak magnets' moments several times too large. Its competing phases and elements may have used any of our builds. Put on one zero, their energies agreed within 0.13 meV per atom in nine of ten, but about one magnetic run in fifty ended in another state."}, "notes": ["The moments are spins alone, and a site's is that within a sphere whose radius is about 0.4 of its atom's shortest bond.", "A label such as La1 counts that element's sites, in the structure's order."], "caution": "Some of these results are doubtful; see the notes after them.", "values": {"magnetic_order": "antiferromagnetic", "kind_of_order_is_decided_in_this_method": true, "net_moment_μB_per_formula_unit": 0.0, "site_moments_μB": {"La1": [0.4, -0.4], "La2": [0.23, -0.23], "La3": [0.33, -0.33], "La5": [0.11, -0.11]}, "list_of_orders": [{"order": "spins opposed in all of the La1–La1 pairs at 10.48 Å (0.2 μB on only 3/4 of the La)", "energy_meV_per_magnetic_atom": -7.4}, {"order": "no moments", "energy_meV_per_magnetic_atom": 0}]}, "structure": {"cell": {"a": 7.606, "c": 10.423}, "sites": [["Ca", "1a", 0, 0, 0], ["La", "1b", 0, 0, 0.5], ["La", "1d", 0.5, 0.5, 0.5], ["La", "2e", 0, 0.5, 0.5], ["La", "2f", 0, 0.5, 0], ["La", "8r", 0.2569, 0.2569, 0.2518], ["Y", "1c", 0.5, 0.5, 0]], "relaxed_in": "r²SCAN", "starting_structure": "a calculated one from the Alexandria database"}, "ground_state": {"method": "r²SCAN", "program": "dft", "energy_above_hull_meV_per_atom": 25}, "notes_on_the_results": {"notes": ["By their coarse meshes of k-points, the list's energies can be several meV off.", "Spins are parallel out to 8.50 Å, and opposed in all of the La1–La1 pairs at 10.42 Å and in all of the La2–La2 pairs at 10.42 Å. The spins form alternating (001) layers, 10.4 Å apart. DFT often gives a metal weak moments that the real one lacks, so this one's may not be real.", "This is the lowest state found from nine collinear starts. The list's distances and energies, per magnetic atom, are from rougher runs with fewer k-points, on the structure relaxed from parallel spins. The order that ends lowest has all at 10.48 Å opposed. With the two compared states relaxed and with the full k-points, this state lies 16.2 meV per magnetic atom below the state without moments. The atoms that count as magnetic here are 2/7 of the La."]}}